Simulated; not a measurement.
{"formula": "RuSeS", "space_group": "P2_13", "property": "elastic stiffness", "method": {"name": "r²SCAN, from the stresses under strains of about 1% with the atoms relaxed, at 0 K", "program": "dft", "known_error": "In our tests of r²SCAN on semiconductors and insulators without moments, the bulk modulus was typically 6% from the measured one (167 crystals), and the shear modulus 4%, mostly too high (57)."}, "notes": ["The constants are the independent ones, in Voigt's notation.", "The first three moduli are a polycrystal's, as Hill's means of Reuss's and Voigt's bounds, and they give the sound speeds and the Debye temperature. The hydrostatic bulk modulus is a single crystal's, in the limit of zero pressure. The minimum conductivity is Cahill's estimate of what vibrations alone would carry in the same solid fully disordered, at high temperature, and isn't the crystal's.", "An elastically stable crystal can still have unstable vibrations."], "structure": {"cell": {"a": 5.804}, "sites": [["Ru", "4a", 0.008, 0.008, 0.008], ["Se", "4a", 0.3821, 0.3821, 0.3821], ["S", "4a", 0.6151, 0.6151, 0.6151]], "relaxed_in": "r²SCAN", "starting_structure": "a calculated one from the Materials Project"}, "values": {"bulk_modulus_GPa": 164, "shear_modulus_GPa": 115, "young_modulus_GPa": 281, "poisson_ratio": 0.22, "elastically_stable": true, "elastic_constants_GPa": {"C11": 376, "C12": 58.2, "C44": 93.0}, "density_g_per_cm3": 7.21, "hydrostatic_bulk_modulus_GPa": 164, "bulk_modulus_bounds_GPa": [164, 164], "shear_modulus_bounds_GPa": [112, 119], "universal_anisotropy_index": 0.35, "bulk_over_shear_modulus": 1.42, "young_moduli_along_x_y_z_GPa": [361, 361, 361], "linear_compressibilities_along_x_y_z_per_TPa": [2.03, 2.03, 2.03], "longitudinal_sound_speed_km_per_s": 6.64, "transverse_sound_speed_km_per_s": 4.0, "mean_sound_speed_km_per_s": 4.43, "debye_temperature_K": 520, "minimum_lattice_thermal_conductivity_W_per_m_K": 1.3}, "ground_state": {"method": "r²SCAN", "program": "dft", "energy_above_hull_meV_per_atom": 18, "magnetic_order": "none"}, "notes_on_the_results": {"notes": ["The remaining notes are on the crystal's structure and ground state.", "At its size, the gap in r²SCAN is typically 20 to 40% too narrow, by our tests, and can be under half the real one."]}, "run_times": {"this_property": ["r²SCAN relaxation in a fixed cell for the elastic constants, 2 runs (12 atoms, 250 k-points, 4 steps): 32 to 37 s each on 16 vCPUs (AMD EPYC)."]}}